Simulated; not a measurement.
{"material": "amorphous Si₇₂Ca₁₇Y₁₁ oxynitride with 33% N", "nominal_atomic_percent": {"Ca": 6.74, "N": 19.92, "O": 40.45, "Si": 28.53, "Y": 4.36}, "how_its_cells_were_made": "The learned potential PET-MAD-S 1.6 cooled 6 melts of about 100 atoms (starting temperature 3900 to 4400 K) at 86 to 96 K/ps, with its pressure corrected to DFT's, to 45% of their starting temperature, and then to 300 K in a few ps. VASP, in r²SCAN+rVV10 without spin, then relaxed each glass's atoms and volume at 0 K. Springs kept the hot anions from pairing. So fast a quench leaves more disorder than a real glass has, and the composition may really crystallise or unmix.", "cell": "Number 2 of 5. One cell's values scatter about the glass's.", "atoms_in_the_cell": {"Ca": 7, "N": 20, "O": 41, "Si": 29, "Y": 4}, "structure": {"method": "A learned potential's quench, last relaxed in r²SCAN+rVV10 by our DFT code.", "cubic_cell_side_angstrom": 10.774, "positions_angstrom": {"Ca": [[5.38, 10.66, 9.18], [5.38, 9.28, 6.11], [9.38, 9.83, 10.46], [10.03, 2.09, 5.37], [4.64, 3.38, 9.96], [7.98, 6.8, 5.49], [0.7, 8.41, 3.24]], "N": [[0.23, 3.8, 6.88], [8.98, 1.19, 8.43], [4.96, 0.06, 4.02], [6.2, 4.64, 0.73], [7.18, 9.13, 9.81], [2.97, 10.28, 7.59], [0.12, 3.57, 0.82], [5.68, 7.4, 1.03], [8.83, 10.69, 5.83], [10.25, 6.5, 5.96], [8.21, 4.81, 7.12], [4.76, 6.59, 3.83], [9.78, 5.98, 8.59], [6.44, 8.74, 3.4], [7.01, 6.37, 9.4], [8.27, 3.78, 9.76], [0.41, 0.56, 6.87], [0.79, 9.14, 5.72], [10.02, 1.95, 2.91], [0.94, 2.37, 9.16]], "O": [[7.74, 2.29, 6.25], [7.98, 6.5, 3.05], [9.81, 8.9, 7.77], [2.03, 6.9, 4.88], [1.21, 10.63, 3.17], [0.68, 10.61, 9.34], [3.3, 1.67, 2.85], [2.58, 0.61, 5.2], [6.4, 1.88, 9.57], [1.03, 1.08, 0.95], [9.57, 10.66, 1.81], [7.11, 7.97, 7.12], [1.22, 7.34, 7.64], [5.81, 10.12, 1.28], [6.94, 4.44, 4.88], [8.82, 5.38, 0.91], [4.01, 4.16, 2.57], [2.48, 8.74, 9.68], [7.37, 0.73, 2.81], [1.22, 9.17, 1.13], [3.29, 0.32, 10.23], [9.23, 8.49, 3.93], [2.04, 6.65, 0.21], [3.01, 3.16, 7.5], [3.65, 8.64, 2.47], [6.46, 0.17, 7.27], [2.7, 2.95, 0.63], [5.06, 8.28, 8.69], [4.01, 7.4, 6.39], [9.84, 4.59, 3.24], [4.48, 5.62, 9.81], [3.61, 4.96, 5.7], [8.11, 8.6, 1.38], [0.0, 7.91, 9.95], [1.48, 3.48, 3.1], [10.6, 6.76, 1.93], [4.32, 2.53, 5.17], [5.59, 3.74, 7.08], [8.56, 1.3, 0.22], [1.78, 4.92, 8.95], [7.9, 3.02, 1.81]], "Si": [[8.0, 2.05, 9.62], [7.08, 3.78, 6.32], [8.17, 5.25, 8.8], [2.35, 10.32, 9.14], [1.46, 3.64, 8.03], [6.65, 8.79, 0.59], [10.15, 9.91, 6.44], [7.91, 0.74, 6.94], [9.36, 5.89, 2.37], [7.78, 4.12, 0.61], [6.67, 7.95, 8.66], [5.8, 6.05, 10.67], [1.16, 2.48, 0.1], [1.87, 10.51, 6.36], [6.16, 10.42, 2.95], [1.47, 8.1, 0.01], [5.0, 7.8, 2.68], [3.84, 1.19, 4.38], [8.56, 1.42, 1.92], [0.9, 7.4, 5.97], [10.48, 7.53, 8.35], [8.02, 8.23, 2.97], [3.66, 6.49, 5.11], [10.77, 1.1, 8.44], [2.86, 3.16, 2.3], [0.15, 0.6, 2.29], [4.1, 3.59, 6.36], [10.0, 5.15, 6.97], [10.73, 3.45, 2.48]], "Y": [[0.25, 5.51, 10.58], [3.0, 10.48, 1.65], [3.36, 6.95, 8.54], [5.92, 4.8, 3.03]]}}, "density": {"method": "The volume that VASP's r²SCAN+rVV10 gave after the learned potential's quench.", "known_error": "It was 4% from the measured density (root mean square) in 45 oxide glasses and dense films.", "g_per_cm3": 3.17}, "thermal_conductivity": {"method": "Calculated by the harmonic theory of Allen and Feldman, in r²SCAN+rVV10 without spin, by our plane-wave PAW DFT code. That relaxed the cell's atoms again at its volume, to 0.003 eV/Å, and found its force constants by perturbation theory, at 500 eV and Γ. They were interpolated to 4×4×4 wavevectors, with the long-ranged forces of the Born charges. A mode's diffusivity sums its couplings to the others by the heat flux, and we gave that sum's delta function a Gaussian's standard deviation of 1.5 meV, which is four spacings of the lower half of the modes. The modes have Bose–Einstein statistics, and the structure is frozen at every temperature. Anharmonicity, the long free paths of sound waves, any electrons' heat and a film's interfaces are left out.", "known_error": "It usually reads low, and it failed its check on films. For about 55 bulk oxide glasses at room temperature, it gave a median 0.8 of the measured value, and 0.65 to 1.1 for eight in ten. About a quarter of those were measured as diffusivities, which we multiplied by our own heat capacities. For 19 oxide and nitride films the median was 0.8 too, but that range was 0.5 to 1.6, and it predicted the changes between one laboratory's films no better than assuming none. In–Zn and In–Ga–Zn oxides read 0.45 to 0.75, and no oxide of Hf or Zr could be checked. Other temperatures are nearly unchecked, and the cold values can be much lower still, as Si₃N₄'s was at 100 K.", "at_300_k_w_per_m_k": 0.88, "along_x_y_and_z_at_300_k_w_per_m_k": [0.867, 1.04, 0.736], "by_temperature_w_per_m_k": {"100 K": 0.418, "150 K": 0.596, "200 K": 0.721, "250 K": 0.812, "300 K": 0.88, "400 K": 0.972, "500 K": 1.03, "600 K": 1.06}}, "dielectric_response": {"method": "Perturbation theory in r²SCAN+rVV10 by our DFT code, on a shifted 2×2×2 mesh, with the ions' part from the harmonic modes at Γ. One soft mode can dominate that part in a cell.", "known_error": "These weren't themselves checked against measurements. In 356 oxide cells both constants were a median 2% above those of a method in VASP, whose static constant erred by about 25% against measured oxides. That one was 1.6 to 1.8 times too high for five of nine films with much La or Zr, and only 0.4 to 0.6 of the four highest measured constants, those of Nb₂O₅, SrTa₂O₆, LaLuO₃ and a bismuth borate.", "electronic_dielectric_constant": 3.19, "static_dielectric_constant": 9.68, "mean_born_charges_e": {"Ca": 2.45, "N": -2.23, "O": -1.92, "Si": 3.16, "Y": 3.69}}, "notes_on_the_results": {"remarks": ["One melt gave no relaxation. The relaxation stalled."]}, "run_times": ["r²SCAN+rVV10 relaxation, perturbation theory with a field and Allen–Feldman sums in our DFT code (101 atoms): 357 s on 16 vCPUs (AMD EPYC)."]}